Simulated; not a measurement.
{"material": "amorphous Al₀.₈Ta₀.₂O₁.₇ on monolayer WS₂", "family": "amorphous insulators on monolayer channels", "design": {"channel": "WS2", "host": "Al", "guest": "Ta", "share": 0.2, "nitrogen": 0}, "what": "one periodic stack of amorphous Al₀.₈Ta₀.₂O₁.₇ and monolayer WS₂, with two interfaces", "formula": "Al37Ta9W12H8O82S24", "method": "A stack is periodic, with one perfect trigonal prismatic sheet of 12 formula units between the two faces of a film of the insulator. The film was melted and quenched alone by the learned potential PET-MAD, with every mass set to 25 u, and four hydrogens on each face, which extra anions balance (two H₂O in an oxide). Restraints kept it within 21 Å, the anions apart, and each hydrogen on an anion near its face. That potential, with D3's dispersion, laid the sheet on the film and set the stack's height. Then r²SCAN+rVV10 relaxed its atoms for up to about eight steps at Γ, and r²SCAN at one other k-point lined up the sheet and the film's middle by the potentials at their atoms. The insulator's edges are medians over 6 cells of the glass alone, which PET-MAD quenched and r²SCAN relaxed. They are from PBE0 with 1/ε∞ of exact exchange, in one snapshot of PET-MAD's zero-point and 300 K vibrations. The sheet is cut from the 2H crystal, as r²SCAN+rVV10 relaxes that. Its edges are the free sheet's in HSE06, each moved as spin–orbit coupling moves r²SCAN's. The code is our DFT code, but for the crystal, the spin–orbit shifts and the glass's ε∞, which are VASP's.", "check_against_measurements": {"summary": "This method failed its check, against 20 barriers for holes by photoemission on MoS₂ and WS₂ of one or more layers. A change of insulator was 1.31 eV off (root mean square), where 0.5 was allowed and predicting no change gives 1.28. The values were 1.0 eV off, and the worst, one each of TiO₂ and ZnO, 2.5 eV. Three changes of channel on silica were 0.95 eV off, against 0.57. Six conduction edges by internal photoemission were from 0.4 eV too low to 1.4 eV too high. These figures are from before hydrogen was tethered to the anions in the melt. The channel's gap, which the barrier for electrons subtracts, is unchecked, as are the density, the permittivity and the bonds.", "properties": {}}, "caveats": ["The barriers rest on the dipoles of the film's faces, which the potential and the assumed amount of hydrogen set, and the standard errors leave that out. The potential feels no long-range field, and nothing keeps a film unpolarised. So a stack's barriers are for the film's middle, between faces whose own can differ by 2 eV. An insulator that is grown on a sheet may meet it quite differently, and its screening of the sheet's gap isn't included.", "A stack has a gap if r²SCAN gives it over 0.3 eV at its one k-point. The others are averaged in, and the mean is unsound if they are the majority.", "By our own rule, a cell is partly crystallised if its cations' strongest Bragg peak is over half a perfect crystal's. Glassy ones have 0.15 to 0.4 of it, and some lie between.", "The hybrid's gaps of these glasses can miss those of real films by about 2 eV either way. Silica's is 9.9 eV against a measured 8.9 (Afanas'ev and Stesmans, 2000).", "The quick quench leaves defects in some films, such as molecules of water, or silicon with under four anions."], "against_photoemission": "This very pair wasn't compared. In the check's Al₂O₃ on monolayer WS₂, the barrier for holes is 0.32 eV above one group's measured value. This design may miss by another amount.", "this_stack": {"electron_barrier_ev": 0.806, "hole_barrier_ev": 4.198, "r2scan_gap_at_one_k_point_ev": 1.832}, "mean_of_all_stacks": {"electron_barrier_ev": 1.822, "hole_barrier_ev": 3.184, "percent_with_a_gap": 100.0}, "partly_crystallised": false, "strongest_bragg_peak_of_the_cations": 0.249, "closest_pair_across_without_hydrogen": {"atoms": "S–O", "angstrom": 2.88}, "hydrogens_on_no_anion": 0, "oxygens_with_two_or_more_hydrogens": 1, "quench_ps": 13.8, "structure_from_learned_potential": {"lattice_angstrom": [[10.97, 0.0, 0.0], [-5.485, 9.5, 0.0], [0.0, 0.0, 26.154]], "sites_fractional": [["W", 0.1837, 0.6806, 0.0492], ["S", 0.8494, 0.347, 0.9901], ["S", 0.8516, 0.3483, 0.1094], ["W", 0.3503, 0.0134, 0.0497], ["S", 0.0168, 0.6811, 0.9898], ["S", 0.0175, 0.6806, 0.1092], ["W", 0.1836, 0.1804, 0.0495], ["S", 0.8494, 0.8477, 0.9906], ["S", 0.8495, 0.8469, 0.1095], ["W", 0.3503, 0.5142, 0.0492], ["S", 0.0162, 0.1797, 0.99], ["S", 0.0179, 0.1818, 0.1092], ["W", 0.5169, 0.8475, 0.0497], ["S", 0.1836, 0.5142, 0.9893], ["S", 0.1834, 0.5132, 0.1082], ["W", 0.5169, 0.3472, 0.0495], ["S", 0.1834, 0.0127, 0.9904], ["S", 0.1836, 0.0141, 0.1092], ["W", 0.6824, 0.6801, 0.0498], ["S", 0.3506, 0.3476, 0.9897], ["S", 0.3499, 0.3476, 0.1089], ["W", 0.8501, 0.0145, 0.0504], ["S", 0.5172, 0.6816, 0.9899], ["S", 0.5156, 0.6804, 0.1093], ["W", 0.6839, 0.1812, 0.0504], ["S", 0.3514, 0.8475, 0.9897], ["S", 0.3498, 0.8469, 0.109], ["W", 0.8502, 0.5141, 0.0497], ["S", 0.5175, 0.1803, 0.9903], ["S", 0.516, 0.1806, 0.1095], ["W", 0.0165, 0.8469, 0.05], ["S", 0.6837, 0.5144, 0.99], ["S", 0.6828, 0.5139, 0.1093], ["W", 0.0168, 0.3473, 0.0492], ["S", 0.6849, 0.016, 0.9913], ["S", 0.6829, 0.0137, 0.1102], ["Al", 0.7705, 0.0444, 0.6891], ["O", 0.9077, 0.6918, 0.56], ["O", 0.4404, 0.6562, 0.3711], ["O", 0.3524, 0.8, 0.3041], ["Ta", 0.655, 0.9632, 0.8393], ["Al", 0.9374, 0.1958, 0.791], ["O", 0.1122, 0.6997, 0.5085], ["O", 0.5289, 0.9297, 0.3821], ["Al", 0.3203, 0.5389, 0.6791], ["O", 0.6212, 0.4768, 0.5729], ["Al", 0.7515, 0.5686, 0.8332], ["Al", 0.9232, 0.8475, 0.3721], ["Al", 0.288, 0.3011, 0.4625], ["O", 0.2022, 0.1175, 0.7092], ["Al", 0.9496, 0.3266, 0.3983], ["Al", 0.6883, 0.8303, 0.5125], ["O", 0.9025, 0.5677, 0.8392], ["Ta", 0.7508, 0.2492, 0.6023], ["Al", 0.5149, 0.2947, 0.7282], ["O", 0.5014, 0.4849, 0.3108], ["O", 0.8373, 0.6888, 0.675], ["Al", 0.7743, 0.5159, 0.5441], ["O", 0.7462, 0.7162, 0.3668], ["Al", 0.5092, 0.8092, 0.3335], ["O", 0.2539, 0.2784, 0.3189], ["O", 0.4067, 0.5222, 0.6173], ["O", 0.6968, 0.9653, 0.4749], ["O", 0.2985, 0.1791, 0.8816], ["O", 0.2092, 0.3423, 0.6725], ["Ta", 0.016, 0.8163, 0.5003], ["O", 0.1712, 0.5636, 0.6797], ["Al", 0.9558, 0.733, 0.6253], ["Al", 0.1092, 0.1781, 0.3604], ["O", 0.9812, 0.0083, 0.3473], ["Ta", 0.4063, 0.3406, 0.844], ["O", 0.4193, 0.7469, 0.6628], ["O", 0.6637, 0.0549, 0.6386], ["Ta", 0.6362, 0.0537, 0.4315], ["O", 0.8925, 0.4525, 0.3862], ["Al", 0.7488, 0.4099, 0.4296], ["Al", 0.9363, 0.5749, 0.334], ["O", 0.7846, 0.1317, 0.7456], ["O", 0.5629, 0.7772, 0.5657], ["Al", 0.0494, 0.2344, 0.6444], ["O", 0.6732, 0.3465, 0.7567], ["O", 0.3804, 0.1994, 0.4767], ["O", 0.2146, 0.6531, 0.206], ["O", 0.3649, 0.4532, 0.5133], ["O", 0.2027, 0.1618, 0.4123], ["O", 0.593, 0.4349, 0.8617], ["O", 0.8962, 0.3295, 0.8049], ["O", 0.0542, 0.1761, 0.5833], ["O", 0.3346, 0.4585, 0.8475], ["Al", 0.2338, 0.6391, 0.2695], ["O", 0.1591, 0.5726, 0.7996], ["O", 0.0292, 0.9956, 0.8826], ["O", 0.8586, 0.0703, 0.8402], ["O", 0.2904, 0.5213, 0.2858], ["Ta", 0.3641, 0.5908, 0.5532], ["O", 0.7879, 0.545, 0.477], ["O", 0.9298, 0.532, 0.7297], ["Al", 0.2816, 0.0665, 0.4276], ["O", 0.8884, 0.8962, 0.7511], ["O", 0.0249, 0.7636, 0.3566], ["Al", 0.3581, 0.4677, 0.3442], ["O", 0.2458, 0.886, 0.6486], ["O", 0.3563, 0.4394, 0.4164], ["O", 0.7753, 0.3894, 0.6519], ["O", 0.7949, 0.5413, 0.2992], ["Al", 0.7214, 0.2316, 0.7819], ["O", 0.8262, 0.1708, 0.553], ["O", 0.8605, 0.8893, 0.5335], ["Ta", 0.2251, 0.8131, 0.3539], ["O", 0.7809, 0.7423, 0.8499], ["O", 0.6011, 0.0982, 0.8214], ["O", 0.1412, 0.4596, 0.5524], ["Al", 0.4959, 0.4132, 0.6199], ["O", 0.3883, 0.2886, 0.7732], ["Ta", 0.299, 0.0754, 0.6616], ["O", 0.6124, 0.6846, 0.4666], ["Al", 0.5778, 0.8499, 0.6299], ["O", 0.0039, 0.9138, 0.6311], ["O", 0.0831, 0.3212, 0.3689], ["O", 0.314, 0.0047, 0.369], ["O", 0.7112, 0.8636, 0.6703], ["O", 0.1198, 0.2837, 0.7802], ["O", 0.1239, 0.972, 0.54], ["O", 0.88, 0.4351, 0.557], ["O", 0.0397, 0.6305, 0.6257], ["O", 0.4576, 0.1308, 0.7004], ["O", 0.9036, 0.8065, 0.4414], ["O", 0.5645, 0.4313, 0.684], ["Al", 0.5037, 0.1611, 0.5034], ["O", 0.6446, 0.2369, 0.4561], ["Al", 0.2504, 0.7286, 0.646], ["Al", 0.7586, 0.5269, 0.7135], ["O", 0.3695, 0.6903, 0.4853], ["O", 0.653, 0.474, 0.3973], ["Al", 0.243, 0.4817, 0.7953], ["O", 0.3681, 0.2263, 0.6159], ["O", 0.9475, 0.3168, 0.6427], ["O", 0.9426, 0.0829, 0.6788], ["O", 0.5897, 0.2026, 0.5629], ["O", 0.6157, 0.8202, 0.7915], ["O", 0.3467, 0.4939, 0.7419], ["O", 0.7102, 0.5983, 0.769], ["Ta", 0.007, 0.2829, 0.5221], ["O", 0.1017, 0.6196, 0.311], ["Al", 0.7453, 0.7727, 0.7834], ["Al", 0.437, 0.6174, 0.4372], ["Al", 0.726, 0.6416, 0.4319], ["O", 0.1136, 0.225, 0.4886], ["O", 0.2689, 0.6928, 0.5801], ["Al", 0.6645, 0.5476, 0.3329], ["Al", 0.9787, 0.4802, 0.6724], ["O", 0.9561, 0.3476, 0.4653], ["O", 0.7899, 0.1665, 0.392], ["Al", 0.0724, 0.581, 0.5616], ["Al", 0.9839, 0.5181, 0.7953], ["Al", 0.2849, 0.8021, 0.4733], ["O", 0.5836, 0.8853, 0.8984], ["Al", 0.2406, 0.2892, 0.7328], ["O", 0.2439, 0.7297, 0.4099], ["O", 0.1805, 0.8984, 0.455], ["Al", 0.0018, 0.0016, 0.5735], ["O", 0.4438, 0.9855, 0.4783], ["Al", 0.8838, 0.8837, 0.6857], ["O", 0.6318, 0.8572, 0.2871], ["H", 0.3237, 0.2541, 0.3095], ["H", 0.3298, 0.4896, 0.2596], ["H", 0.1319, 0.6482, 0.1916], ["H", 0.7288, 0.889, 0.2943], ["H", 0.0004, 0.9779, 0.918], ["H", 0.8745, 0.8082, 0.8627], ["H", 0.9696, 0.0309, 0.8674], ["H", 0.1949, 0.107, 0.8828]]}, "structure_after_r2scan": {"lattice_angstrom": [[10.97, 0.0, 0.0], [-5.485, 9.5, 0.0], [0.0, 0.0, 26.154]], "sites_fractional": [["W", 0.217, 0.6899, 0.0457], ["S", 0.8828, 0.3566, 0.9855], ["S", 0.8839, 0.3567, 0.1057], ["W", 0.3834, 0.0227, 0.0458], ["S", 0.0498, 0.6902, 0.9859], ["S", 0.0498, 0.6891, 0.1058], ["W", 0.2166, 0.1897, 0.0454], ["S", 0.8824, 0.856, 0.987], ["S", 0.8822, 0.8559, 0.1062], ["W", 0.3835, 0.5235, 0.0451], ["S", 0.0494, 0.1895, 0.9856], ["S", 0.051, 0.1911, 0.1057], ["W", 0.5501, 0.8567, 0.0456], ["S", 0.2165, 0.5237, 0.9851], ["S", 0.2169, 0.5222, 0.105], ["W", 0.5501, 0.3563, 0.0453], ["S", 0.2159, 0.0214, 0.9863], ["S", 0.2172, 0.0239, 0.1059], ["W", 0.7151, 0.6887, 0.0461], ["S", 0.3836, 0.3568, 0.9852], ["S", 0.3835, 0.3568, 0.1051], ["W", 0.8834, 0.024, 0.0465], ["S", 0.5504, 0.6905, 0.9855], ["S", 0.5487, 0.6892, 0.1058], ["W", 0.7168, 0.1901, 0.0459], ["S", 0.3834, 0.8563, 0.9857], ["S", 0.3835, 0.8564, 0.1057], ["W", 0.883, 0.523, 0.0457], ["S", 0.55, 0.1891, 0.9854], ["S", 0.5498, 0.19, 0.1056], ["W", 0.0499, 0.8563, 0.0465], ["S", 0.7171, 0.5237, 0.9856], ["S", 0.7157, 0.5221, 0.1058], ["W", 0.05, 0.3567, 0.0453], ["S", 0.7179, 0.0242, 0.9864], ["S", 0.7162, 0.0234, 0.1061], ["Al", 0.761, 0.0393, 0.6911], ["O", 0.9018, 0.6902, 0.5619], ["O", 0.4325, 0.654, 0.3728], ["O", 0.3455, 0.7975, 0.3063], ["Ta", 0.6425, 0.9606, 0.8377], ["Al", 0.9282, 0.196, 0.7937], ["O", 0.1037, 0.6965, 0.5096], ["O", 0.5198, 0.9271, 0.3849], ["Al", 0.3115, 0.5364, 0.6809], ["O", 0.6111, 0.4731, 0.5737], ["Al", 0.7434, 0.5697, 0.8347], ["Al", 0.9142, 0.845, 0.3733], ["Al", 0.2755, 0.2967, 0.4636], ["O", 0.1913, 0.1161, 0.7103], ["Al", 0.9407, 0.3246, 0.4002], ["Al", 0.6792, 0.8268, 0.5142], ["O", 0.8961, 0.572, 0.839], ["Ta", 0.741, 0.2453, 0.6041], ["Al", 0.5036, 0.2911, 0.7289], ["O", 0.4927, 0.4799, 0.313], ["O", 0.8311, 0.6862, 0.6758], ["Al", 0.7661, 0.5147, 0.5458], ["O", 0.7376, 0.7132, 0.3684], ["Al", 0.5015, 0.8082, 0.3359], ["O", 0.2435, 0.277, 0.3196], ["O", 0.3975, 0.519, 0.6186], ["O", 0.6878, 0.9626, 0.4774], ["O", 0.2918, 0.1675, 0.8785], ["O", 0.2, 0.3399, 0.6743], ["Ta", 0.0074, 0.8135, 0.5014], ["O", 0.1623, 0.5603, 0.6811], ["Al", 0.9524, 0.732, 0.627], ["Al", 0.0994, 0.1757, 0.361], ["O", 0.9715, 0.0054, 0.3482], ["Ta", 0.3991, 0.3365, 0.8456], ["O", 0.4105, 0.7426, 0.6637], ["O", 0.6547, 0.0505, 0.6401], ["Ta", 0.6271, 0.0513, 0.4341], ["O", 0.8838, 0.4502, 0.3879], ["Al", 0.7405, 0.4081, 0.4315], ["Al", 0.9286, 0.5727, 0.3353], ["O", 0.7795, 0.1338, 0.7462], ["O", 0.5543, 0.7736, 0.5671], ["Al", 0.0408, 0.2319, 0.6458], ["O", 0.6641, 0.3447, 0.7559], ["O", 0.3693, 0.196, 0.4778], ["O", 0.2142, 0.6562, 0.2069], ["O", 0.3504, 0.4472, 0.5148], ["O", 0.1924, 0.1588, 0.4131], ["O", 0.5867, 0.4312, 0.8617], ["O", 0.8866, 0.3297, 0.8067], ["O", 0.0475, 0.1744, 0.5846], ["O", 0.3245, 0.4518, 0.8488], ["Al", 0.2272, 0.6397, 0.27], ["O", 0.1516, 0.5721, 0.8015], ["O", 0.0217, 0.9865, 0.8792], ["O", 0.8465, 0.0671, 0.8411], ["O", 0.2835, 0.5218, 0.2873], ["Ta", 0.3546, 0.5876, 0.5547], ["O", 0.781, 0.5447, 0.4787], ["O", 0.9213, 0.5292, 0.7307], ["Al", 0.2719, 0.064, 0.4281], ["O", 0.8821, 0.8933, 0.7517], ["O", 0.0152, 0.7599, 0.3584], ["Al", 0.3498, 0.466, 0.3453], ["O", 0.2322, 0.8798, 0.6502], ["O", 0.3457, 0.4363, 0.4179], ["O", 0.7659, 0.3854, 0.6529], ["O", 0.7859, 0.5369, 0.3012], ["Al", 0.7131, 0.2319, 0.7825], ["O", 0.8178, 0.1682, 0.5543], ["O", 0.8518, 0.8866, 0.5353], ["Ta", 0.2159, 0.81, 0.3552], ["O", 0.7698, 0.7425, 0.8501], ["O", 0.5894, 0.0966, 0.82], ["O", 0.1316, 0.4563, 0.5537], ["Al", 0.4853, 0.409, 0.621], ["O", 0.3794, 0.2881, 0.774], ["Ta", 0.2832, 0.0706, 0.6622], ["O", 0.6032, 0.6812, 0.4684], ["Al", 0.5692, 0.8461, 0.6312], ["O", 0.9994, 0.9131, 0.6326], ["O", 0.0727, 0.3177, 0.3704], ["O", 0.3037, 0.0017, 0.3698], ["O", 0.7027, 0.8589, 0.671], ["O", 0.1097, 0.2832, 0.7815], ["O", 0.115, 0.9688, 0.5412], ["O", 0.8699, 0.432, 0.558], ["O", 0.0303, 0.6247, 0.6265], ["O", 0.4435, 0.1276, 0.7], ["O", 0.8953, 0.8052, 0.4429], ["O", 0.5545, 0.4283, 0.6846], ["Al", 0.493, 0.1587, 0.505], ["O", 0.6344, 0.2356, 0.4579], ["Al", 0.2412, 0.7247, 0.6474], ["Al", 0.7498, 0.5245, 0.7152], ["O", 0.3603, 0.6868, 0.4866], ["O", 0.6443, 0.4715, 0.3993], ["Al", 0.2353, 0.481, 0.7977], ["O", 0.3556, 0.2227, 0.6168], ["O", 0.9399, 0.3152, 0.643], ["O", 0.9322, 0.0786, 0.6787], ["O", 0.5798, 0.198, 0.5643], ["O", 0.6078, 0.8205, 0.7884], ["O", 0.3375, 0.4927, 0.7436], ["O", 0.7013, 0.597, 0.7699], ["Ta", 0.9984, 0.2793, 0.5236], ["O", 0.094, 0.6195, 0.3116], ["Al", 0.7366, 0.7718, 0.7836], ["Al", 0.4278, 0.6142, 0.4386], ["Al", 0.7176, 0.6394, 0.4333], ["O", 0.0995, 0.2158, 0.4895], ["O", 0.2594, 0.6896, 0.5811], ["Al", 0.6561, 0.5444, 0.3345], ["Al", 0.9696, 0.4765, 0.6736], ["O", 0.95, 0.3482, 0.4671], ["O", 0.7818, 0.1637, 0.3951], ["Al", 0.0621, 0.5768, 0.5625], ["Al", 0.9768, 0.5183, 0.7967], ["Al", 0.2763, 0.7994, 0.4747], ["O", 0.5665, 0.8795, 0.8954], ["Al", 0.2314, 0.2878, 0.735], ["O", 0.2352, 0.7272, 0.4113], ["O", 0.1722, 0.8961, 0.4564], ["Al", 0.994, 0.9997, 0.5748], ["O", 0.4342, 0.9827, 0.4805], ["Al", 0.8762, 0.8807, 0.6866], ["O", 0.628, 0.8581, 0.2912], ["H", 0.3136, 0.2547, 0.3085], ["H", 0.3114, 0.4809, 0.2602], ["H", 0.1487, 0.673, 0.1883], ["H", 0.7269, 0.9023, 0.2979], ["H", 0.0008, 0.9671, 0.9154], ["H", 0.8625, 0.8107, 0.8635], ["H", 0.9624, 0.0264, 0.8679], ["H", 0.1879, 0.0964, 0.8792]]}, "definitions": "The barrier for holes is the channel's valence edge less the insulator's, and that for electrons is the insulator's conduction edge less the channel's. By our own rule, the glass's valence edge passes over one filled level for every 20 anions, which in oxides usually puts it 0.2 to 0.7 eV under the highest, and with nitrogen can put it further. Its conduction edge passes over up to as many empty levels that are spread over fewer than ten atoms.", "run_times": ["r²SCAN and HSE06 on the channel in our DFT code, 2 runs (3 to 12 atoms): 22 to 28 s each on 16 vCPUs (AMD EPYC, Intel Xeon).", "melt, quench and vibrations of the glass with PET-MAD, 6 runs (119 atoms): 1,177 to 2,408 s each on 4 vCPUs (AMD EPYC, Intel Xeon).", "r²SCAN relaxation of the glass in our DFT code, 6 runs (119 atoms): 113 to 443 s each on 16 vCPUs (AMD EPYC, Intel Xeon).", "levels of the glass in our DFT code, once with HSE06 and twice with dielectric-dependent PBE0, 6 runs (119 atoms): 193 to 352 s each on 16 vCPUs (AMD EPYC, Intel Xeon).", "melt and quench of the film with PET-MAD, 16 runs (136 atoms): 1,854 to 2,427 s each on 4 vCPUs (AMD EPYC).", "relaxation of the sheet on the film with PET-MAD and D3, 16 runs (172 atoms): 475 to 859 s each on 4 vCPUs (AMD EPYC).", "r²SCAN+rVV10 relaxation of the stack in our DFT code, 16 runs (172 atoms): 51 to 138 s each on 16 vCPUs (AMD EPYC, Intel Xeon)."]}